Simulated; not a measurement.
{"material": "amorphous Si₈₆Sr₁₄ oxynitride with 71% N", "family": "silicate glasses and oxynitrides", "design": {"base": "Si", "second": "Sr", "second_percent": 14, "third": null, "third_percent": 0, "fourth": null, "fourth_percent": 0, "nitrogen": 71}, "nominal_atomic_percent": {"N": 41.08, "O": 16.78, "Si": 36.25, "Sr": 5.9}, "method": "One cell of this glass, which learned potentials quenched from the melt and DFT then relaxed. One cell's values scatter about the glass's. Springs kept the hot anions from pairing. So fast a quench leaves more disorder than a real glass has, and the composition may really crystallise or unmix. VASP then calculated the cells in r²SCAN+rVV10 at one k-point, without spin. A cell counts as relaxed if no force is over 0.15 eV/Å. A learned potential proposes how the ions follow a strain or a field, and directions in which it slides are pinned. That can leave one cell's modulus a fifth too high. The moduli are Voigt's averages, an upper bound. Neighbours are counted within 1.32 times the cation's usual distance to its three nearest anions, and their means are over the cations. The mean bond length averages each kind of bond's median. The formation energy is from the elements' crystals and molecules, whose runs had their own cutoff and k-meshes, with no correction. The electrons' responses are plain r²SCAN's. The spectrum is of independent electrons on a finer mesh, with the empty bands raised by HSE06's shift. Tauc's line is fitted where α is 30,000 to 200,000 per cm, and no gap is given where it ends well below the cells' lowest transitions. The index is at 633 nm, from ε∞ in a finite field, with that spectrum's dispersion.", "check_against_measurements": {"summary": "Against measurements on dense films and bulk glasses of oxides and oxynitrides, this method's mean error, and its root-mean-square error in a change, were: density 1% low and 5% (45 cases); Young's modulus 18% low and 21% (29 cases); index 1% high and 3% (34 cases); dielectric constant κ 3% low and 37% (76 cases); Tauc gap 13% low and 23% (31 cases, and 1 with no value). Over amorphous materials of all sorts, they were 1% high and 2% for 50 bond lengths, and 1% high and 13% for 53 coordination numbers. No formation energy or thermal conductivity was compared.", "properties": {"density": {"bar": "met", "least_change_taken_as_resolved": "12%"}, "Young's modulus": {"bar": "missed, with an error in a change of 21% (23% among films), against a bar of 11% and 64% for predicting no change", "least_change_taken_as_resolved": "26%"}, "refractive index": {"bar": "missed, with an error in a change of 4.1% among films, against a bar of 3.5% and 19% for predicting no change", "least_change_taken_as_resolved": "7%"}, "dielectric constant κ": {"bar": "missed, with an error in a change of 37% (45% among films), against a bar of 15% and 90% for predicting no change", "least_change_taken_as_resolved": "45%"}, "Tauc gap": {"bar": "missed, with an error in a change of 23%, against a bar of 9% and 39% for predicting no change", "least_change_taken_as_resolved": "26%"}, "mean bond length": {"bar": "missed, with an error in a change of 2.7% among films, against a bar of 2% and 22% for predicting no change", "least_change_taken_as_resolved": "4%"}, "mean coordination number": {"bar": "missed, with an error in a change of 13% (15% among films), against a bar of 10% and 69% for predicting no change", "least_change_taken_as_resolved": "17%"}}}, "atoms_in_the_cell": {"N": 42, "O": 17, "Si": 37, "Sr": 6}, "density_g_per_cm3": 3.128, "youngs_modulus_gpa": 142.906, "mean_coordination": 4.349, "mean_bond_length_angstrom": 1.924, "formation_energy_ev_per_atom": -1.618, "bulk_modulus_gpa": 115.786, "shear_modulus_gpa": 55.206, "failures": [], "structure_from_the_learned_potential": {"cubic_cell_side_angstrom": 10.887, "positions_angstrom": {"N": [[5.665, 0.576, 10.436], [0.623, 0.265, 7.496], [2.918, 1.755, 6.58], [2.881, 0.641, 9.377], [4.67, 0.594, 4.691], [5.332, 0.604, 7.449], [4.59, 2.905, 2.629], [9.957, 5.086, 5.116], [0.646, 8.462, 6.845], [3.618, 6.729, 0.21], [5.907, 0.323, 2.381], [7.506, 9.378, 4.259], [0.104, 1.289, 10.009], [7.789, 0.951, 8.531], [7.848, 3.557, 6.009], [3.142, 4.487, 7.238], [9.643, 4.758, 0.883], [8.806, 7.38, 5.947], [6.962, 4.571, 1.814], [8.599, 6.541, 3.116], [7.439, 7.033, 8.292], [6.056, 4.995, 4.16], [1.854, 9.523, 4.97], [7.056, 9.482, 1.232], [10.31, 2.221, 1.53], [9.705, 2.546, 4.266], [5.961, 7.636, 5.957], [2.764, 7.31, 2.779], [6.785, 2.402, 3.857], [8.278, 7.091, 0.48], [6.045, 7.539, 10.408], [0.752, 4.273, 3.043], [4.392, 6.812, 8.264], [8.151, 2.564, 10.781], [4.725, 2.916, 9.027], [5.793, 7.172, 2.284], [2.682, 6.799, 5.818], [8.769, 0.328, 3.073], [9.456, 5.215, 7.836], [0.775, 0.818, 3.321], [8.013, 0.82, 5.75], [5.856, 5.045, 7.098]], "O": [[8.653, 0.259, 0.014], [0.326, 7.272, 4.234], [5.177, 3.009, 6.123], [1.148, 3.628, 5.598], [0.725, 9.197, 2.568], [2.942, 9.674, 7.343], [7.33, 4.973, 10.096], [4.314, 9.265, 1.36], [1.452, 3.742, 0.527], [1.21, 2.877, 8.205], [10.206, 9.956, 4.888], [0.071, 6.907, 1.618], [7.569, 9.605, 6.973], [1.686, 6.499, 8.433], [4.043, 9.085, 9.647], [1.411, 9.0, 9.392], [10.073, 7.57, 8.747]], "Si": [[2.826, 9.849, 8.96], [7.346, 10.304, 2.708], [1.124, 7.626, 2.63], [8.007, 4.139, 0.464], [0.781, 7.863, 8.387], [9.568, 6.64, 4.573], [0.17, 3.804, 1.554], [6.298, 4.22, 5.692], [7.364, 8.481, 5.744], [9.411, 6.358, 1.526], [9.075, 4.561, 6.425], [10.875, 3.801, 4.426], [1.187, 1.274, 8.708], [4.654, 1.211, 9.032], [0.677, 10.187, 3.907], [4.436, 7.497, 9.847], [5.298, 1.481, 3.45], [9.649, 1.605, 0.079], [7.37, 1.122, 10.112], [4.0, 7.566, 1.62], [4.707, 3.833, 7.633], [6.797, 7.871, 1.007], [10.126, 1.417, 3.014], [8.714, 10.556, 4.682], [5.91, 6.735, 7.359], [3.001, 6.203, 7.368], [8.124, 2.275, 4.882], [6.858, 5.971, 2.946], [5.556, 10.365, 0.95], [4.415, 1.306, 6.145], [7.358, 6.588, 9.936], [2.104, 3.127, 6.832], [1.477, 10.044, 6.635], [8.991, 6.835, 7.64], [1.46, 7.86, 5.491], [6.089, 3.646, 2.959], [7.073, 0.337, 7.189]], "Sr": [[0.316, 4.694, 9.509], [4.018, 4.197, 0.282], [4.377, 8.985, 4.552], [3.053, 4.867, 4.097], [1.822, 1.095, 1.072], [9.591, 10.195, 8.768]]}}, "structure_relaxed_by_dft": {"cubic_cell_side_angstrom": 10.879, "positions_angstrom": {"N": [[5.665, 0.572, 10.43], [0.626, 0.265, 7.486], [2.918, 1.759, 6.597], [2.876, 0.651, 9.374], [4.639, 0.605, 4.678], [5.332, 0.607, 7.441], [4.586, 2.902, 2.615], [9.965, 5.092, 5.123], [0.644, 8.445, 6.846], [3.6, 6.731, 0.214], [5.909, 0.334, 2.372], [7.492, 9.377, 4.253], [0.114, 1.273, 10.008], [7.789, 0.921, 8.539], [7.84, 3.568, 5.997], [3.131, 4.481, 7.246], [9.635, 4.753, 0.881], [8.799, 7.378, 5.934], [6.963, 4.567, 1.813], [8.602, 6.527, 3.109], [7.429, 7.022, 8.276], [6.053, 4.994, 4.153], [1.847, 9.509, 4.97], [7.045, 9.471, 1.233], [10.324, 2.216, 1.53], [9.698, 2.551, 4.262], [5.95, 7.627, 5.946], [2.768, 7.313, 2.795], [6.768, 2.404, 3.86], [8.268, 7.074, 0.472], [6.039, 7.525, 10.388], [0.753, 4.278, 3.036], [4.383, 6.801, 8.259], [8.149, 2.555, 10.786], [4.739, 2.914, 9.03], [5.786, 7.165, 2.271], [2.676, 6.786, 5.811], [8.758, 0.338, 3.08], [9.461, 5.221, 7.833], [0.777, 0.818, 3.329], [8.007, 0.829, 5.752], [5.834, 5.04, 7.082]], "O": [[8.662, 0.248, 0.018], [0.333, 7.26, 4.22], [5.158, 2.999, 6.118], [1.153, 3.624, 5.587], [0.724, 9.189, 2.561], [2.941, 9.675, 7.347], [7.323, 4.956, 10.077], [4.309, 9.263, 1.362], [1.45, 3.752, 0.516], [1.185, 2.875, 8.193], [10.191, 9.935, 4.876], [0.07, 6.915, 1.597], [7.576, 9.597, 6.953], [1.679, 6.481, 8.422], [4.039, 9.08, 9.644], [1.406, 8.988, 9.39], [10.061, 7.561, 8.755]], "Si": [[2.818, 9.849, 8.968], [7.346, 10.296, 2.701], [1.129, 7.619, 2.613], [8.002, 4.133, 0.463], [0.775, 7.849, 8.388], [9.561, 6.631, 4.57], [0.167, 3.809, 1.55], [6.29, 4.21, 5.685], [7.357, 8.465, 5.736], [9.407, 6.354, 1.517], [9.077, 4.556, 6.427], [10.868, 3.808, 4.421], [1.193, 1.271, 8.702], [4.653, 1.208, 9.029], [0.679, 10.174, 3.902], [4.425, 7.49, 9.839], [5.292, 1.481, 3.442], [9.652, 1.599, 0.081], [7.37, 1.115, 10.117], [3.997, 7.563, 1.626], [4.698, 3.831, 7.633], [6.795, 7.862, 0.993], [10.124, 1.42, 3.018], [8.701, 10.547, 4.69], [5.901, 6.728, 7.353], [2.999, 6.195, 7.359], [8.118, 2.284, 4.88], [6.858, 5.974, 2.942], [5.554, 10.361, 0.949], [4.408, 1.304, 6.144], [7.351, 6.572, 9.917], [2.098, 3.129, 6.829], [1.474, 10.026, 6.634], [8.983, 6.83, 7.629], [1.451, 7.846, 5.484], [6.082, 3.651, 2.956], [7.07, 0.336, 7.187]], "Sr": [[0.302, 4.686, 9.491], [4.006, 4.199, 0.27], [4.368, 8.983, 4.564], [3.041, 4.862, 4.099], [1.861, 1.163, 1.108], [9.597, 10.167, 8.768]]}}, "run_times": ["melt and quench on the learned potential PET-MAD-S 1.6 (with VASP's single points, to correct its pressure), 6 runs (102 atoms): 3,586 to 8,202 s each on 4 vCPUs (AMD EPYC, Intel Xeon).", "r²SCAN+rVV10 relaxation in VASP, 6 runs (102 atoms): 415 to 620 s each on 16 vCPUs (AMD EPYC).", "r²SCAN response to a field in VASP, 4 runs (102 atoms): 1,119 to 3,056 s each on 16 vCPUs (AMD EPYC).", "r²SCAN+rVV10 force constants in VASP, 4 runs (102 atoms): 362 to 670 s each on 16 vCPUs (AMD EPYC, Intel Xeon).", "r²SCAN+rVV10 elastic constants in VASP, 6 runs (102 atoms): 590 to 950 s each on 16 vCPUs (AMD EPYC, Intel Xeon).", "HSE06 levels in VASP, 4 runs (102 atoms): 102 to 177 s each on 16 vCPUs (AMD EPYC, Intel Xeon).", "r²SCAN optical spectrum in VASP, 4 runs (102 atoms): 405 to 576 s each on 16 vCPUs (AMD EPYC, Intel Xeon)."]}